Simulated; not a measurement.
{"formula": "Sc3ZrSn2N2", "space_group": "P3m1", "property": "plasma frequency and Fermi velocity", "method": {"name": "r²SCAN", "program": "The DFT code and BoltzTraP2 26.3.1", "known_error": "In our tests on 28 metals, its plasma frequencies missed the measured ones by 13% in the median and were mostly too high, most of all in the magnets Fe and FeSn, at 1.7 and 2.6 times the measured."}, "notes": ["BoltzTraP2 interpolated the bands from 423 irreducible k-points. The sums over the Fermi surface are at 300 K, without spin–orbit coupling. The plasma frequency is Drude's, unscreened. All electrons are taken to have one mean free path λ, which isn't calculated. Correlations that make electrons heavier are left out."], "structure": {"cell": {"a": 3.29, "c": 14.508}, "sites": [["Sc", "1a", 0, 0, 0], ["Sc", "1a", 0, 0, 0.3354], ["Sc", "1b", "1/3", "2/3", 0.4985], ["Zr", "1b", "1/3", "2/3", 0.832], ["Sn", "1a", 0, 0, 0.6647], ["Sn", "1b", "1/3", "2/3", 0.1681], ["N", "1c", "2/3", "1/3", 0.416], ["N", "1c", "2/3", "1/3", 0.9226]], "relaxed_in": "r²SCAN", "starting_structure": "a calculated one from the Open Quantum Materials Database"}, "values": {"plasma_frequency_eV": 4.0, "rms_fermi_velocity_1e5_m_per_s": 5.3, "resistivity_times_mean_free_path_1e-16_ohm_m2": 18.3, "lowest_plasma_frequency_eV": 2.01, "highest_plasma_frequency_eV": 4.68, "resistivity_times_mean_free_path_along_best_axis_1e-16_ohm_m2": 13.9, "resistivity_times_mean_free_path_along_worst_axis_1e-16_ohm_m2": 50.4}, "ground_state": {"method": "r²SCAN", "program": "dft", "energy_above_hull_meV_per_atom": 52, "magnetic_order": "none"}, "notes_on_the_results": {"notes": ["The plasma frequency is 4.68 eV in the ab plane and 2.01 along c, with a root mean square of 4.00. On their own k-mesh, these sums have 0.37 states per eV and atom at the Fermi level.", "The resistivity times λ is 13.9 × 10⁻¹⁶ Ω m² in the ab plane and 50.4 along c, with a harmonic mean of 18.3."]}, "run_times": {"this_property": ["r²SCAN single point with band energies (8 atoms, 432 k-points, bands at 88 k-points): 22 s on 4 vCPUs (AMD EPYC).", "r²SCAN single point with band energies, 4 runs (8 atoms, 432 k-points): from 11 s (bands at 198 k-points) to 18 s (bands at 320 k-points) on 16 vCPUs (AMD EPYC), summing to 57 s.", "BoltzTraP2, band interpolation and Boltzmann transport, 3 runs (8 atoms, 6 bands): from 5 s (88 irreducible k-points) to 7 s (423 irreducible k-points) on 4 vCPUs (AMD EPYC), summing to 17 s.", "Together these used 18 vCPU-minutes."]}}